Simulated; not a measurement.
{"formula": "C8H8ClIO", "space_group": "P2_1/c", "property": "Bader charges", "method": {"name": "r²SCAN+rVV10, with Bader's analysis of the density", "program": "our DFT code", "known_error": "In our tests on over 100 crystals, our DFT code's and VASP's mean charges of an element differed by 0.01 e in the median, and by about 0.3 e at most, in perchlorates, where our DFT code's match a calculation with all the electrons."}, "notes": ["Sites are numbered by element in the order of the structure's list, and are given only where an element's atoms differ by 0.05 e or more.", "A Bader charge is not an oxidation state: in a salt it's usually smaller, and in an alloy it also counts how the atoms share the space.", "Our own script averages the atoms' charges, and gives any maximum of the density on a bond between two like atoms of a non-metal or metalloid to those atoms.", "The values leave out spin–orbit coupling.", "The remaining notes are on the crystal's structure and ground state.", "In a crystal of molecules, the gap in r²SCAN+rVV10 was typically 35 to 45% narrower than by G₀W₀ in our tests."], "structure": {"cell": {"a": 12.848, "b": 4.416, "c": 18.205, "beta": 123.79}, "sites": [["C", "4e", 0.016, 0.1688, 0.1108], ["C", "4e", 0.1033, 0.1332, 0.6904], ["C", "4e", 0.2222, 0.1851, 0.25], ["C", "4e", 0.2583, 0.0952, 0.3342], ["C", "4e", 0.2951, 0.0976, 0.2186], ["C", "4e", 0.3639, 0.5838, 0.8862], ["C", "4e", 0.4007, 0.5809, 0.7695], ["C", "4e", 0.4336, 0.6708, 0.8529], ["H", "4e", 0.0171, 0.0259, 0.871], ["H", "4e", 0.0084, 0.2126, 0.7443], ["H", "4e", 0.06, 0.0933, 0.0774], ["H", "4e", 0.1269, 0.5722, 0.169], ["H", "4e", 0.2045, 0.1653, 0.3605], ["H", "4e", 0.27, 0.1676, 0.1535], ["H", "4e", 0.3912, 0.6548, 0.9515], ["H", "4e", 0.4565, 0.6492, 0.7445], ["O", "4e", 0.0455, 0.037, 0.7338], ["I", "4e", 0.1532, 0.6015, 0.9899], ["Cl", "4e", 0.4335, 0.1065, 0.0829]], "relaxed_in": "r²SCAN+rVV10", "starting_structure": "a measured one from the Crystallography Open Database"}, "values": {"mean_charges_e": {"C": 0.04, "H": 0.14, "O": -1.21, "I": 0.01, "Cl": -0.27}, "charges_of_unlike_sites_e": {"C1": -0.19, "C2": 0.57, "C3": -0.04, "C4": -0.02, "C5": -0.04, "C6": 0.02, "C7": 0.0, "C8": 0.03, "H1": 0.08, "H2": 0.63, "H3": 0.08, "H4": 0.06, "H5": 0.08, "H6": 0.05, "H7": 0.09, "H8": 0.08}, "mean_basin_volumes_Å3": {"C": 10.1, "H": 5.5, "O": 14.9, "I": 44.0, "Cl": 30.2}}, "ground_state": {"method": "r²SCAN+rVV10", "program": "our DFT code", "energy_above_hull_meV_per_atom": 186, "magnetic_order": "none"}, "run_times": {"this_property": ["Our DFT code, r²SCAN+rVV10 single point with Bader charges (76 atoms, 56 k-points): 56 s on 16 vCPUs (Intel Xeon)."]}}